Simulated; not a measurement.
{"formula": "Cu8O7", "space_group": "Cm", "property": "surface energy and work function", "of": {"face": "(1 1 0)", "terminations": ["O, with 2 Cu at 0.92 Å, O at 1.31 Å, O at 1.86 Å, 2 Cu at 2.23 Å, O at 2.55 Å, O at 3.17 Å, 2 Cu at 3.49 Å and O at 3.82 Å beneath it as cut", "O, with 2 Cu at 0.89 Å and O at 1.79 Å beneath it as cut"]}, "method": {"name": "r²SCAN on a slab", "program": "dft", "known_error": "In our r²SCAN tests on four faces of Fe and Ni, work functions were 0.25 to 1.0 eV too low, and Fe's mean surface energy matched measurement; other magnets' are untested."}, "notes": ["The slab was started in the crystal's magnetic order, and no other was tried at the face.", "The surface stress is rough: in our test on one face of a metal, it went from 0.8 to 1.9 N/m with the mesh and the thickness.", "The moments are sizes, for each element's outermost atoms, however deep those lie. Each is within a sphere whose radius is about 0.4 of its atom's shortest bond, so a change in that bond at the face changes the value by that alone.", "The cut isn't flat, but goes round some atoms.", "The cut breaks 15.0 Cu–Cu (2.83 to 2.89 Å) and 15.0 Cu–O (1.84 to 2.20 Å) bonds per nm², for the two new faces together.", "The slab's two sides differ, so its energy and stress are their means, and any pair of numbers is in the order of the terminations.", "The slab is bare and stoichiometric. A learned potential (PET-OMat) chose its cut and starting positions, from which r²SCAN relaxed it, with its middle held. A reconstruction may have been missed, and no other thickness was tried.", "The remaining notes are on the crystal's structure and ground state.", "r²SCAN binds monovalent Cu in oxides too weakly against divalent Cu and the metal, by about 0.1 eV for each Cu atom in our test against measurement. So it makes Cu₂O unstable against CuO and Cu, though the real one is stable.", "Without a U, r²SCAN can turn an insulating oxide or halide with moments into a metal.", "r²SCAN can give a metal moments that are too large, or that the real one lacks, and can choose the wrong order."], "caution": "Some of these results are doubtful; see the notes after them.", "values": {"mean_surface_energy_J_per_m2": 1.11, "work_function_eV": [6.01, 5.11], "mean_tensile_surface_stress_averaged_over_directions_N_per_m": 0.2, "outer_atoms_move_out_from_slab_middle_A": [{"O": -0.3}, {"O": -0.45}], "moment_within_spheres_of_topmost_atoms_μB": [{"Cu": 0.44, "O": 0.01}, {"Cu": {"least": 0.05, "greatest": 0.38}, "O": 0.09}], "their_moment_within_spheres_in_the_crystal_μB": [{"Cu": 0.45, "O": 0.06}, {"Cu": {"least": 0.19, "greatest": 0.57}, "O": 0.22}]}, "structure": {"cell": {"a": 11.775, "b": 5.762, "c": 5.724, "beta": 120.57}, "sites": [["Cu", "2a", 0, 0, 0], ["Cu", "2a", 0.2394, 0, 0.4792], ["Cu", "2a", 0.4833, 0, 0.0041], ["Cu", "2a", 0.7452, 0, 0.5123], ["Cu", "4b", 0.2365, 0.2459, 0.0183], ["Cu", "4b", 0.4941, 0.25, 0.5019], ["O", "2a", 0.0627, 0, 0.369], ["O", "2a", 0.2993, 0, 0.9114], ["O", "2a", 0.4199, 0, 0.6184], ["O", "2a", 0.5601, 0, 0.3906], ["O", "2a", 0.6704, 0, 0.1207], ["O", "2a", 0.8089, 0, 0.8906], ["O", "2a", 0.932, 0, 0.6249]], "relaxed_in": "r²SCAN", "starting_structure": "a calculated one from the Materials Project", "slab": {"atoms": 45, "thickness_A": 15.0, "surface_cell": {"a": 5.72, "b": 6.55, "gamma": 117.2}}}, "ground_state": {"method": "r²SCAN", "program": "dft", "energy_above_hull_meV_per_atom": 76, "magnetic_order": "ferrimagnetic", "kind_of_order_is_decided_in_this_method": false}, "notes_on_the_results": {"notes": ["Relaxing forms new Cu–O bonds of 1.88 Å in place of severed ones.", "It moves O atoms by up to 1.5 Å, so the values are of a face that has rearranged, and may no longer end as it was cut.", "The remaining notes are on the crystal's structure and ground state.", "The magnetic order is undecided, since the lowest states are too close to rank with confidence."]}, "run_times": {"this_property": ["The learned potential PET-OMat, first guess at the structure, which DFT may not use (15 atoms): 14 s on 4 vCPUs (AMD EPYC).", "The learned potential PET-OMat, screening and relaxations of candidate slabs, 5 runs: from 1.8 min (at most 108 atoms, 2 faces) to 10 min (at most 96 atoms, 13 faces) on 16 vCPUs, summing to 25 min.", "r²SCAN relaxation in a fixed cell, 5 runs (spin-polarised, cell with vacuum): from 2.3 min (45 atoms, 49 k-points, 5 steps) to 13 min (90 atoms, 25 k-points, 8 steps) on 16 vCPUs, summing to 27 min.", "r²SCAN single point, 9 runs (spin-polarised): from 2.9 min (45 atoms, 100 k-points, cell with vacuum) to 11 min (90 atoms, 49 k-points, cell with vacuum) on 16 vCPUs (AMD EPYC), summing to 39 min.", "Together these used 24 vCPU-hours.", "These runs were for 5 cuts of its faces together."]}}